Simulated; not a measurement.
{"title": "The binding of Zn–Cl pairs in Cu", "host": {"structure": "face-centred cubic", "space_group": "Fm-3m (225)", "sites_in_the_supercell": 108, "its_shortest_side_Å": 10.7}, "method": "Plane-wave PAW DFT in VASP 6.6.1, at 0 K and with no zero-point energy, in one periodic supercell of the ideal crystal. The learned potential PET-MAD proposed starts, and r²SCAN relaxed them. PBEsol and RPBE are single points on those structures, scaled to each one's own volume, and might themselves prefer others. All three share r²SCAN's corrections for a denser k-mesh and for elastic images. Relaxations were at a fixed lattice, at 420 eV on a 2×2×2 shifted mesh. The pairs' began shaken, and any symmetry that they nearly ended with was then made exact. The guests' values are from final single points at 500 eV, on a 4×4×4 shifted mesh, with Gaussian smearing of 0.2 eV extrapolated to none. The denser mesh is 6×6×6 shifted, with r²SCAN's density held, so VASP warns of its stress and forces, which aren't used. The potential relaxed 16 placings of the pair, and r²SCAN 4 of those: the nearest few, and the potential's lowest. So a lower form, or a bound one further apart, can have been missed. Sites are compared without the correction for images, with a replaced atom going to the bulk. No run with a guest had spin.", "definitions": "A binding energy is the total energy of the two lone guests' cells, less that of the pair's cell and the perfect one, so it's positive where they attract. It's corrected for each cell's elastic energy with its periodic images, by point dipoles in an anisotropic continuum, from r²SCAN's stresses and stiffness in all three methods. Each guest is on the site that r²SCAN found lowest for it alone, of those listed as tried, and may shift in a pair. Only the lowest place of each sort is given, and another, such as a second kind of void, can lie within 0.03 eV. The host lacks only the atoms that the guests replace. No further vacancy, antisite or third guest takes part, and nothing precipitates, though any of those may lie far lower. Spins are collinear, with no spin–orbit coupling. A relaxation volume is that by which the free crystal would swell, and a moment is that in the atom's own sphere. A guest's neighbours are the host's atoms up to 0.35 Å beyond its nearest. A lone guest's offset of under 0.1 Å from its site may only be left from a shaken start.", "lab_check": "Pairs of two substitutional guests narrowly missed one of our marks against measurements. For five first-neighbour pairs of In in Cu and Ag, measured by perturbed angular correlation (tabulated by Baumvol et al., Phys. Rev. B 22, 5115), r²SCAN's mean error is 0.032 eV, or 29% of their mean binding, where the mark was 30%. But its mean error in their differences is 78% of the mean difference, where the mark was 70%. The sign is right in those five, and in five of six others of In in Ag (measured by Sternik and Królas). The sixth, In–Mn, attracts in the lab, while r²SCAN finds next to no binding. No other host, and no non-metal guest, was checked.", "known_errors": "The cell's size is probably the largest error. Going from 108 to 256 atoms moved r²SCAN's binding energy of the closest pair by 0.004 eV (2%) for Al–Al in Cu and 0.005 (10%) for Cu–Cu in Al, but by 0.08 (48%) for Ti–O in Al, whose greatest fell by 0.06 (60%). So one of under about 0.1 eV may be the cell's, even where the methods agree. Relaxing at the coarser settings can leave 0.02 eV, which is 20% of a weak binding of 0.1 eV. In five cases, denser meshes moved r²SCAN's by up to 0.024 eV (at most 14% of a case's largest), and the other two methods', with the shared correction, by up to 0.04 (at most 42%). In two, a higher cutoff with harder datasets moved them by up to 0.008 eV (5%). Those tests moved a lone guest's relaxation volume by up to 1.3 Å³ (20%). A harder search with the same potential, from another seed, found no lower pair in 6 of 6 cases. All these tests were in Al or Cu, but for one of the self-consistent mesh in Mo. Halving the smearing moves a binding energy by 0.005 eV on average (5% of a weak one), and by up to 0.025. No second code has repeated these values.", "host's_volume_per_atom_Å³": {"r²SCAN": 11.39, "PBEsol": 11.31, "RPBE": 12.41}, "lone_guests_in_r²SCAN": {"Zn": {"site": "in place of Cu", "neighbours_Å": "12 Cu at 2.54", "off_its_site_Å": 0.0, "Bader_charge": 0.28, "relaxation_volume_Å³": 2.0, "principal_elastic_dipoles_eV": [2.1, 2.1, 2.1]}, "Cl": {"site": "in place of Cu", "other_sites_tried_eV_above_it": {"between the sites": 2.42}, "neighbours_Å": "2 Cu at 2.59, 3 Cu at 2.60, 2 Cu at 2.62, 2 Cu at 2.63, 1 Cu at 2.64, 2 Cu at 2.65", "off_its_site_Å": 0.04, "Bader_charge": -0.61, "relaxation_volume_Å³": 8.8, "principal_elastic_dipoles_eV": [8.9, 9.0, 9.0]}}, "pairs": [{"distance_Å": 2.87, "binding_energy_eV": {"r²SCAN": 0.003, "PBEsol": 0.002, "RPBE": 0.021}, "of_which_the_corrections_eV": {"for_images": 0.01, "to_the_densest_mesh": 0.011}, "r²SCAN": {"their_sites'_distance_Å": 2.53, "shared_neighbours": 4, "change_in_relaxation_volume_Å³": 0.5, "host's_largest_move_Å": 0.13, "Zn": {"neighbours_Å": "1 Cu at 2.49, 4 Cu at 2.51, 2 Cu at 2.55, 4 Cu at 2.62", "off_its_site_Å": 0.09, "Bader_charge": 0.28}, "Cl": {"neighbours_Å": "1 Cu at 2.40, 4 Cu at 2.52, 2 Cu at 2.63, 4 Cu at 2.75", "off_its_site_Å": 0.25, "Bader_charge": -0.62}}}, {"distance_Å": 3.6, "binding_energy_eV": {"r²SCAN": 0.004, "PBEsol": 0.002, "RPBE": 0.016}, "of_which_the_corrections_eV": {"for_images": 0.007, "to_the_densest_mesh": 0.009}, "r²SCAN": {"their_sites'_distance_Å": 3.57, "shared_neighbours": 4, "change_in_relaxation_volume_Å³": 0.1, "host's_largest_move_Å": 0.1, "Zn": {"neighbours_Å": "4 Cu at 2.54, 4 Cu at 2.55, 4 Cu at 2.56", "off_its_site_Å": 0.01, "Bader_charge": 0.25}, "Cl": {"neighbours_Å": "4 Cu at 2.61, 4 Cu at 2.62, 4 Cu at 2.63", "off_its_site_Å": 0.01, "Bader_charge": -0.61}}}, {"distance_Å": 4.39, "binding_energy_eV": {"r²SCAN": -0.011, "PBEsol": -0.006, "RPBE": 0.0}, "of_which_the_corrections_eV": {"for_images": 0.007, "to_the_densest_mesh": 0.006}, "r²SCAN": {"their_sites'_distance_Å": 4.37, "shared_neighbours": 2, "change_in_relaxation_volume_Å³": -0.1, "host's_largest_move_Å": 0.09, "Zn": {"neighbours_Å": "2 Cu at 2.51, 2 Cu at 2.53, 3 Cu at 2.54, 3 Cu at 2.55, 2 Cu at 2.56", "off_its_site_Å": 0.01, "Bader_charge": 0.28}, "Cl": {"neighbours_Å": "3 Cu at 2.61, 9 Cu at 2.62", "off_its_site_Å": 0.0, "Bader_charge": -0.61}}}, {"distance_Å": 5.13, "binding_energy_eV": {"r²SCAN": 0.007, "PBEsol": 0.01, "RPBE": 0.011}, "of_which_the_corrections_eV": {"for_images": 0.008, "to_the_densest_mesh": 0.005}, "r²SCAN": {"their_sites'_distance_Å": 5.05, "shared_neighbours": 1, "change_in_relaxation_volume_Å³": -0.1, "host's_largest_move_Å": 0.09, "Zn": {"neighbours_Å": "1 Cu at 2.49, 1 Cu at 2.51, 4 Cu at 2.53, 2 Cu at 2.54, 4 Cu at 2.56", "off_its_site_Å": 0.03, "Bader_charge": 0.29}, "Cl": {"neighbours_Å": "1 Cu at 2.57, 4 Cu at 2.60, 2 Cu at 2.62, 5 Cu at 2.64", "off_its_site_Å": 0.05, "Bader_charge": -0.61}}}], "greatest_binding_energy_of_these_eV": {"r²SCAN": 0.007, "PBEsol": 0.01, "RPBE": 0.021}, "the_methods'_agreement": {"the_closest_form": "is within 0.02 eV of no binding in r²SCAN and PBEsol; attracts in RPBE", "each_method's_lowest_form": "is within 0.02 eV of no binding in r²SCAN and PBEsol; attracts in RPBE", "methods_that_prefer_another_form_than_r²SCAN's_by_over_0.02_eV": "none"}, "atoms_near_r²SCAN's_lowest_pair_Å": "Zn 0.00 0.00 0.00; Cl 3.63 -3.63 0.00; Cu 1.76 -1.76 0.00; Cu -1.78 1.78 0.00; Cu -1.77 -0.02 1.81; Cu 0.02 1.77 1.81; Cu -1.77 -0.02 -1.81; Cu 0.02 1.77 -1.81; Cu 1.81 1.78 0.00; Cu -1.78 -1.81 0.00; Cu 1.81 -0.01 1.81; Cu 1.81 -0.01 -1.81; Cu 0.01 -1.81 1.81; Cu 0.01 -1.81 -1.81; Cu 5.45 -5.45 0.00; Cu 3.59 -5.44 1.86; Cu 5.44 -3.59 1.86; Cu 3.59 -5.44 -1.86; Cu 5.44 -3.59 -1.86; Cu 1.74 -5.44 0.00; Cu 5.44 -1.74 0.00; Cu 1.75 -3.60 1.85; Cu 1.75 -3.60 -1.85; Cu 3.60 -1.75 1.85; Cu 3.60 -1.75 -1.85", "run_times": ["a reference's energy against its size, by r²SCAN in VASP (1 atoms): 138 s on 32 vCPUs (AMD EPYC).", "a reference's energy against its size, by PBEsol in VASP (1 atoms): 50 s on 32 vCPUs (AMD EPYC).", "a reference's energy against its size, by RPBE in VASP (1 atoms): 55 s on 32 vCPUs (AMD EPYC).", "a relaxation by r²SCAN at the quick settings, in VASP, 11 runs (108 to 109 atoms): 539 to 4,954 s each on 32 vCPUs (AMD EPYC, Intel Xeon).", "the strained host, for its stiffness, by r²SCAN in VASP, 6 runs (1 atoms): 391 to 592 s each on 32 vCPUs (AMD EPYC).", "tests of the perfect cell for a distortion and a moment, by r²SCAN in VASP (108 atoms): 4,659 s on 32 vCPUs (AMD EPYC).", "a single point by r²SCAN at the final settings, and on a denser mesh with its density held, in VASP, 9 runs (108 to 109 atoms): 1,331 to 12,607 s each on 32 vCPUs (AMD EPYC, Intel Xeon).", "a search with the learned potential PET-MAD, 5 runs: 39 to 217 s each on 8 vCPUs (AMD EPYC, Intel Xeon).", "a single point by PBEsol at the final settings, in VASP, 7 runs (108 atoms): 366 to 2,157 s each on 32 vCPUs (AMD EPYC, Intel Xeon).", "a single point by RPBE at the final settings, in VASP, 7 runs (108 atoms): 449 to 2,871 s each on 32 vCPUs (AMD EPYC, Intel Xeon)."]}